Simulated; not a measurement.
{"formula": "ErVO4", "space_group": "I4_1/amd", "property": "relaxed structure and formation energy", "method": {"name": "r²SCAN", "program": "our DFT code", "known_error": "On compounds of trivalent lanthanides with 4f in the core in our tests, it missed measured volumes by 1.5% and five formation enthalpies by 0.1 eV per atom on average. Its competing phases and elements may have used one too. Put on one zero, their energies agreed within 0.13 meV per atom in nine of ten, but about one magnetic run in fifty ended in another state."}, "notes": ["A learned potential took the relaxation's first steps, and DFT finished it. No distortion of lower symmetry was looked for, except any that an order of spins or orbitals brings, so the crystal may be unstable against one.", "The hull is built from a list of measured and predicted phases of these elements, in the same method. Most of those were relaxed by a learned potential and then loosely by DFT, which in a few left the potential's cell as it was.", "Er is calculated as trivalent, with its 4f electrons held in the core, so their moment and levels are left out. Its PAW file is pslibrary's, regenerated with an added f projector that was set by agreement with VASP.", "The gap in r²SCAN is usually too narrow, but the 4f levels that are left out, above all Pr's and Tb's, can really lie inside a wide gap, and make the real one narrower still."], "values": {"formation_energy_eV_per_atom": -3.319, "energy_above_hull_meV_per_atom": 0, "band_gap_eV": 3.33, "gap_is_direct": true, "least_direct_gap_eV": 3.33, "density_g_per_cm3": 6.03, "volume_Å3_per_atom": 12.94, "magnetic_order_without_4f_moments": "none", "dimensions_of_bonding": 3, "is_polar": false, "nearest_neighbours_Å": {"V–O": 1.71, "Er–O": 2.27}, "neighbours": {"Er": "8 O (4 at 2.27 and 4 at 2.41 Å) [distorted ErO₈ triangular dodecahedron]", "V": "4 O at 1.71 Å [VO₄ tetrahedron, angles 100 to 114°]", "O": "1 V at 1.71 Å and 2 Er at 2.27 and 2.41 Å"}, "shortest_distances_of_other_pairs_Å": {"Er–V": 3.12, "Er–Er": 3.86, "V–V": 3.86}, "lowest_mixture_of_other_formulas": [{"formula": "ErV3O9", "space_group": "C2/c", "share_of_atoms": 0.5, "formation_energy_eV_per_atom": -2.834, "structure_is_from": "Alexandria"}, {"formula": "Er5V2O12", "space_group": "C2/m", "share_of_atoms": 0.487, "formation_energy_eV_per_atom": -3.574, "structure_is_from": "Alexandria"}, {"formula": "O2", "space_group": "C2/m", "share_of_atoms": 0.013, "formation_energy_eV_per_atom": -0.028, "structure_is_from": "the Materials Project"}], "energy_above_that_mixture_meV_per_atom": -161}, "measured": ["Measured at an unlisted temperature: a = 7.098 Å and c = 6.272 Å (Baglio and Sovers, Journal of Solid State Chemistry 3, 458, 1971; COD 1527109). The relaxed volume is 1.7% smaller. In the measured cell, the relaxed fractional coordinates put every atom within 0.02 Å of its measured place.", "The measured magnetic order is antiferromagnetic, at low temperature (quoted by Palacios et al., Journal of Solid State Chemistry, 2022). The calculation holds the 4f electrons of Er in the core, and so leaves out their moments.", "The measured Néel temperature is 0.4 K (quoted by Palacios et al., Journal of Solid State Chemistry, 2022). The calculation holds the 4f electrons of Er in the core, and so leaves out their moments.", "The measured bulk modulus is 134 GPa, at room temperature, by x-ray diffraction under pressure, on a single crystal (Sánchez-Martín et al., Inorganic Chemistry, 2025).", "The measured linear thermal expansion is (4.67 ± 0.67) × 10⁻⁶/K, from 300 to 395 K, by x-ray diffraction, on a single crystal (Ruiz-Fuertes et al., Inorganic Chemistry, 2018).", "The measured elastic constants are C₁₁ = 256.6 GPa, C₁₂ = 53 ± 3 GPa, C₁₃ = 79 ± 6 GPa, C₃₃ = 313 GPa, C₄₄ = 50.1 GPa and C₆₆ = 17.7 ± 0.9 GPa, by Brillouin scattering, on a single crystal (quoted by Sánchez-Martín et al., arXiv:2602.22169, 2026). In a magnet, the spins and their domains can soften a measured modulus.", "A real order can be non-collinear, or repeat over a longer distance than any of the few arrangements that are calculated.", "Measured: volume 13.17 Å³/atom (diffraction)."], "structure": {"origin_choice": 2, "cell": {"a": 7.06, "c": 6.233}, "sites": [["Er", "4a", 0, 0.75, 0.125], ["V", "4b", 0, 0.25, 0.375], ["O", "16h", 0, 0.0646, 0.1996]], "relaxed_in": "r²SCAN", "before_relaxation": {"source": "a measured one from the Crystallography Open Database", "space_group": "I4_1/amd", "origin_choice": 2, "cell": {"a": 7.098, "c": 6.272}, "sites": [["Er", "4a", 0, 0.75, 0.125], ["V", "4b", 0, 0.25, 0.375], ["O", "16h", 0, 0.063, 0.2]]}}, "notes_on_the_results": {"notes": ["The formation energy is relative to hcp Er (with weak ferromagnetic 5d moments in r²SCAN; another order or stacking of that metal may lie slightly lower), bcc V and O₂ molecules.", "Another structure of this formula, a measured one (COD 9007785) in space group I4_1/a, lies 23 meV per atom above the crystal.", "The relaxed crystal is itself among the listed phases, one from the Materials Project, and the Materials Project or the COD lists a sample in its space group.", "Formation energies here have false steps from one lanthanide to the next. In our tests against measurement, and relative to La₂O₃, the sesquioxides in plain r²SCAN are bound too weakly by 0.4 eV for each Pr, 0.25 for Nd and 0.1 for Sm, and too strongly for Tb to Tm. The steps are smaller in alloys. The energy above the hull mostly cancels these steps. These calculations overstate the lanthanides' contraction. In our r²SCAN tests against measured cells, insulators' volumes were typically 2% too large with Pr or Nd and 1 to 2% too small with Dy to Tm, against 0.5% too large with Y, La or Lu.", "No moments survive from a start with parallel spins.", "The band gap is direct, at Γ."]}, "run_times": {"relaxation_and_ground_state": ["The learned potential PET-OMat, first guess at the structure, which DFT may not use (12 atoms): 9 s on 4 vCPUs (AMD EPYC).", "Our DFT code, r²SCAN single point, 2 runs (12 atoms): 10 s (4×4×4 k-mesh, spin-polarised) and 10 s (256 k-points) on 4 vCPUs (AMD EPYC).", "Our DFT code, r²SCAN relaxation (12 atoms, 4×4×4 k-mesh, 6 steps): 9 s on 4 vCPUs (AMD EPYC).", "Our DFT code, r²SCAN single point with band energies, 3 runs (12 atoms, 4×4×4 k-mesh): from 6 s (bands at 9 k-points) to 10 s (bands at 60 k-points) on 4 vCPUs (AMD EPYC), summing to 23 s.", "Together these used 4.1 vCPU-minutes."]}}